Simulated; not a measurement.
{"formula": "Rb2(SH)I", "space_group": "P2_1/m", "property": "spin–orbit splittings at the band edges", "method": {"name": "r²SCAN with spin–orbit coupling", "program": "dft", "known_error": "In our tests on 11 semiconductors with no atom heavier than tellurium, r²SCAN's split-off energies were typically 5% under the measured ones (in Carrier and Wei, arXiv:cond-mat/0403409), while its gaps are usually too narrow, and its spin splittings have had only one test against measurement (Sakano et al., arXiv:1205.3005)."}, "notes": ["The bands, and so the gap, were made self-consistent with spin–orbit coupling, with no atom moved.", "The crystal has an inversion, which with time reversal keeps every level twofold, so no band's spins are split.", "The remaining notes are on the crystal's structure and ground state.", "The gap in r²SCAN+rVV10 is typically 20 to 30% too narrow, by our tests."], "caution": "The crystal's structure or ground state is in some doubt; see the notes after the results.", "values": {"r²SCAN_gap_without_the_coupling_eV": 4.01, "r²SCAN_gap_with_the_coupling_eV": 3.94, "valence_top_at": "Γ", "conduction_bottom_at": "Γ", "valence_spin_splitting_meV": 0, "valence_spin_splitting_coefficient_α_eV_Å": 0, "conduction_spin_splitting_meV": 0, "conduction_spin_splitting_coefficient_α_eV_Å": 0}, "structure": {"cell": {"a": 7.11, "b": 5.168, "c": 9.53, "beta": 99.32}, "sites": [["Rb", "2e", 0.2142, 0.25, 0.3559], ["Rb", "2e", 0.2658, 0.25, 0.9039], ["H", "2e", 0.6347, 0.25, 0.7576], ["S", "2e", 0.7684, 0.25, 0.8752], ["I", "2e", 0.7171, 0.25, 0.3675]], "relaxed_in": "r²SCAN+rVV10", "starting_structure": "a calculated one, made by putting other elements into a structure from the Materials Project or the Crystallography Open Database and relaxing it with the learned potential PET-OMat"}, "ground_state": {"method": "r²SCAN+rVV10", "program": "dft", "energy_above_hull_meV_per_atom": 13, "magnetic_order": "none"}, "notes_on_the_results": {"notes": ["Without the coupling, neither edge is a threefold level that lies clear of the other bands, so no split-off energy is given.", "The remaining notes are on the crystal's structure and ground state.", "The crystal's relaxation moved far from the starting structure."]}, "run_times": {"this_property": ["r²SCAN single point, 2 runs (10 atoms): 18 s (120 k-points) and 24 s (36 k-points) on 4 vCPUs.", "r²SCAN single point with band energies, 2 runs (10 atoms, 36 k-points): 4 s (bands at 5 k-points) and 15 s (bands at 84 k-points) on 4 vCPUs.", "r²SCAN+SOC single point with band energies (10 atoms, 36 k-points, with a search for the band edges over many further k-points): 15 s on 16 vCPUs (Intel Xeon).", "Together these used 8.1 vCPU-minutes."]}}